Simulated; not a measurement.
{"formula": "Sb2Te2S", "space_group": "R-3m", "property": "effective masses", "method": {"name": "r²SCAN+rVV10 without spin–orbit coupling or phonons, as the bare bands' conductivity masses, averaged over each edge's carriers at 300 K", "program": "The DFT code and BoltzTraP2 26.3.1", "known_error": "In our tests on two lead chalcogenides, of whose gaps spin–orbit coupling takes much, masses without it were about four times the measured ones or more."}, "notes": ["A carrier's mass is the harmonic mean over directions.", "The distance to the next band is the least at one k-point, among the states within 0.1 eV of the edge.", "A density-of-states mass gives the effective density of states at 300 K, and can lie under the conductivity mass where a band isn't parabolic.", "The remaining notes are on the crystal's structure and ground state.", "Without spin–orbit coupling, a narrow gap in r²SCAN+rVV10 of a compound of Sb, Te, Hg or Tl can be too wide as well as too narrow.", "With spin–orbit coupling a gap in r²SCAN+rVV10 is usually too narrow, so it needn't be nearer the real one than the gap without."], "caution": "Some of these results are doubtful; see the notes after them.", "values": {"electron_mass_mₑ": 0.12, "electron_masses_by_direction_mₑ": {"in the ab plane": 0.11, "along c": 0.14}, "electron_density_of_states_mass_mₑ": 0.11, "effective_density_of_conduction_states_at_300_K_per_cm3": 8.8e+17, "conduction_bottom_at": "Γ", "distance_to_the_next_conduction_band_eV": 0.37, "hole_mass_mₑ": 0.16, "hole_masses_by_direction_mₑ": {"in the ab plane": 0.17, "along c": 0.13}, "hole_density_of_states_mass_mₑ": 0.14, "effective_density_of_valence_states_at_300_K_per_cm3": 1.3e+18, "valence_top_at": "Γ", "distance_to_the_next_valence_band_eV": 1.26}, "structure": {"cell": {"a": 4.156, "c": 30.057}, "sites": [["Sb", "6c", 0, 0, 0.3887], ["Te", "6c", 0, 0, 0.22], ["S", "3a", 0, 0, 0]], "relaxed_in": "r²SCAN+rVV10", "starting_structure": "a calculated one from the Alexandria database"}, "ground_state": {"method": "r²SCAN+rVV10", "program": "dft", "energy_above_hull_meV_per_atom": 2, "magnetic_order": "none"}, "notes_on_the_results": {"notes": ["Spin–orbit coupling, which is left out, takes much of HSE06's gap, so the real masses may be far from these, and even several times lighter.", "Spin–orbit coupling may invert these bands, which would make these masses false."]}, "run_times": {"this_property": ["r²SCAN+rVV10 single point with band energies, 3 runs (5 atoms, 169 k-points): from 7 s (bands at 49 k-points) to 15 s (bands at 179 k-points) on 4 vCPUs (AMD EPYC), summing to 32 s.", "r²SCAN+rVV10 single point with band energies, 3 runs (5 atoms, 169 k-points): from 6 s (bands at 217 k-points) to 10 s (bands at 320 k-points) on 16 vCPUs, summing to 22 s.", "BoltzTraP2, band interpolation and Boltzmann transport (5 atoms, 4 bands, 509 irreducible k-points): 29 s on 4 vCPUs (AMD EPYC).", "Together these used 9.9 vCPU-minutes."]}}